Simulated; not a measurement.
{"step": "SiCl3I* → SiCl3* + I*", "face": "CoSi(100)", "about": "Part of a network of reactions for the thermal atomic layer deposition of CoSi on itself. The slab was cut from the crystal at rev-vdW-DF2's lattice (a = 4.419 Å), and is 7.5 Å thick, with its lowest 50% of atoms held and Co and Si outermost. In rev-vdW-DF2 it had the lowest surface energy, by only 1 to 3%, of 29 endings of 6 low-index faces that aren't polar, each in its smallest cell, at chemical potentials midway between those of the film's equilibria with its two neighbouring solids. In rev-vdW-DF2's tests of this slab with Cl, CO and an adatom, a finer k-mesh than the energies' moved an energy of adsorption by up to 0.008 eV (0.5%), a wider cell (where the site was the same) by 0.005 eV (0.3%), and more held layers by 0.01 eV (0.7%), where the percentages are of those energies' mean size. The clean slab has no moment in rev-vdW-DF2, but r²SCAN+rVV10 has a magnetic state that is 20 meV an atom lower, which isn't used.", "method": "Plane-wave PAW DFT in our DFT code. rev-vdW-DF2 made the structures and vibrations, from starts that learned potentials proposed, and r²SCAN+rVV10, optB88-vdW and RPBE are single points on those structures. optB88-vdW is close kin to rev-vdW-DF2, so their agreement shows little, and RPBE has no dispersion, so it binds large fragments too weakly. A star marks what is adsorbed. Each fragment is alone in its cell on a clean face, where a film that grows is crowded and rough. Energies are electronic, with no zero-point energy unless they say so. The slab is Co48Si48, with its lowest 48 atoms held, in a cell of 1.17 nm² by 25 Å, with a dipole correction. Its k-mesh is 2×2 shifted for structures and 3×3 for energies, which are extrapolated from a Gaussian smearing of 0.2 eV. Each energy had a search for lower electronic states. rev-vdW-DF2's also tested for a magnet, and the other methods have spin only where it found one. Wavenumbers are with the slab held still, so by the reduced mass the stretch of a bond to one of its atoms is too low, by up to about half where that atom is much the lighter. Reactants and products are each at their lowest found, and apart, from runs that aren't among those timed here. For a metal complex that any cycle doses, a whole silane, H2, O2, O3 and N2O, that is only among the forms in which it lands from the gas. Free molecules and solids were relaxed in rev-vdW-DF2 too, in cells and meshes of their own, and each method has one cutoff for them and the slab. Atoms count as bonded within 1.22 times the sum of their covalent radii plus 0.1 Å, and hollows of different stacking aren't told apart.", "search": "The learned potential PET-MAD began 18 scans and 40 guesses with the bonds half made, and refined the lowest, which it also tried at 24 other places. Another learned potential climbed from 32 copies of the lowest tops. DFT tried 4 of the lowest paths, and a lower one may exist. Moves between sites and conformers are taken to be faster than the step. One calculator jumped between all these structures, which is the likely cause of any warning on its trajectory's energy.", "known_errors": ["Against 15 barriers of small molecules on Ru, Rh, Ir and NiAl, derived from measurements (three are those of functionals that match molecular beams, one of them RPBE), the mean absolute error was 0.41 eV (46% of the mean size) in rev-vdW-DF2, 0.50 (55%) in r²SCAN+rVV10, 0.35 (39%) in optB88-vdW and 0.16 (18%) in RPBE. On average rev-vdW-DF2 put the 7 from the gas 0.56 eV (77%) too low, the 5 splittings on the surface 0.29 eV (31%) too low and the 3 recombinations 0.28 eV (22%) too high. In rev-vdW-DF2, 29 differences between them of over 0.2 eV (0.87 on average) were 58% off, and 86% had the right sign. So rev-vdW-DF2 missed our pass mark (0.2 eV and 25%, with differences under 50% off and 85% right in sign). RPBE met it. Trends between faces are barely tested. No measured case had a halogen, a precursor or a large ligand, or was on Mo or a silicide.", "A random 162 steps were searched again on PET-MAD alone, about three times as hard and from another seed. In rev-vdW-DF2 its top was over 0.1 eV lower (about 14% of a typical barrier) in 24, and that much higher in 11. Only 10 of the lower ones were converged saddles that lead to the products, and those were at most 0.5 eV lower.", "As a test of the program alone, VASP made r²SCAN+rVV10 single points on the same structures for 1099 steps of smaller fragments without spin. Its barriers differed from our DFT code's by a mean 0.004 eV (0.6% of their mean size), and by at most 0.03."], "outcome": "The top is a saddle that was converged on DFT's forces, with a negative curvature along its mode. DFT relaxations from its two sides gave the structures before and after it. Those could stop at 0.05 eV/Å, so either may be a shelf and no true minimum.", "top_above_the_reactants_eV": {"rev-vdW-DF2": 0.13, "r²SCAN+rVV10": 0.18, "optB88-vdW": 0.14, "RPBE": 0.18, "range": "0.05 eV, 32% of their mean size (0.05 eV without RPBE)"}, "top_above_the_free_molecule_eV": {"rev-vdW-DF2": -0.9, "r²SCAN+rVV10": -0.97, "optB88-vdW": -0.94, "RPBE": 0.29, "range": "1.26 eV, 163% of their mean size (0.07 eV without RPBE)", "signs": "differ, but only by RPBE's"}, "reaction_energy_eV": {"rev-vdW-DF2": -1.4, "r²SCAN+rVV10": -1.41, "optB88-vdW": -1.38, "RPBE": -1.32, "range": "0.09 eV, 7% of their mean size (0.03 eV without RPBE)", "signs": "agree"}, "rates": {"about": "By transition-state theory, at kT/h over the highest in free energy of the top and the two sides, with no tunnelling, diffusion or count of equivalent paths. Where two fragments meet, a constant is per site, and is to be multiplied by both coverages. The adsorbate's atoms vibrate harmonically on a rigid slab, with imaginary modes and those under 50 cm⁻¹ raised to that, which understates the entropy of what is loosely bound.", "°C": [200, 300, 400], "forward": {"rev-vdW-DF2_zero_point_change_to_the_top_eV": -0.02, "rev-vdW-DF2_prefactor_over_the_top_at_300_°C_per_s": "2.9e+12", "log10_rate_constant_per_s": {"rev-vdW-DF2": [11.2, 11.5, 11.6], "r²SCAN+rVV10": [10.7, 11.0, 11.3], "optB88-vdW": [11.1, 11.3, 11.5], "RPBE": [10.7, 11.1, 11.3], "range": [0.5, 0.5, 0.3], "range_without_RPBE": [0.5, 0.5, 0.3]}}, "backward": {"rev-vdW-DF2_zero_point_change_to_the_top_eV": 0.0, "rev-vdW-DF2_prefactor_over_the_top_at_300_°C_per_s": "3.1e+12", "log10_rate_constant_per_s": {"rev-vdW-DF2": [-3.8, -0.9, 1.1], "r²SCAN+rVV10": [-4.4, -1.4, 0.6], "optB88-vdW": [-3.7, -0.9, 1.1], "RPBE": [-3.5, -0.7, 1.3], "range": [0.9, 0.7, 0.7], "range_without_RPBE": [0.7, 0.5, 0.5]}}, "from_the_gas": {"about": "Of an ideal gas that is trapped at every collision, and then either leaves or takes this step, on 15 sites a nm².", "collisions_per_site_and_s_at_10_Pa": [5000.0, 4500.0, 4200.0], "log10_chance_per_collision": {"rev-vdW-DF2": [0.0, 0.0, 0.0], "r²SCAN+rVV10": [0.0, 0.0, 0.0], "optB88-vdW": [0.0, 0.0, 0.0], "RPBE": [-8.0, -7.2, -6.7], "range": [8.0, 7.2, 6.7], "range_without_RPBE": [0.0, 0.0, 0.0]}}}, "in_rev-vdW-DF2": {"apart": {"SiCl3I*": "Cl to 1 Co; I to 1 Co", "SiCl3*": "Cl to 1 Co; Si to 1 Co", "I*": "I to 1 Co and 1 Si"}, "along_the_path": {"before": {"eV_against_the_top_on_the_structures_mesh": -0.07, "parting_Si2–I5_Å": 2.51, "bonded": "Cl to 1 Co; I to 1 Co"}, "top": {"eV_against_the_top_on_the_structures_mesh": 0.0, "parting_Si2–I5_Å": 2.6, "bonded": "Cl to 1 Co; I to 1 Co"}, "after": {"eV_against_the_top_on_the_structures_mesh": -1.02, "parting_Si2–I5_Å": 4.22, "bonded": "Si to 1 Si; Cl to 1 Co (×2); I to 1 Co and 1 Si"}}, "at_the_top": {"bonds_to_the_slab_Å": {"Cl4–Co(s)": [2.38], "I5–Co(s)": [2.53]}, "own_bonds_Å": {"Cl1–Si2": 2.07, "Si2–Cl3": 2.06, "Si2–Cl4": 2.13, "Si2–I5": 2.6}, "bader_charge_e": -0.11, "bader_charges_e": {"Cl1": -0.71, "Si2": 2.18, "Cl3": -0.72, "Cl4": -0.68, "I5": -0.18}, "work_function_eV": {"clean": 4.79, "with_it": 4.7}, "d_band_centre_of_the_bonded_atoms_when_clean_eV": -1.05, "largest_move_of_a_slab_atom_Å": 0.12, "wavenumbers_cm-1": "70i 29 34 36 58 75 92 112 126 145 194 238 408 488 538", "structure_Å": "Cl1 0.00 0.00 5.10; Si2 -0.37 -0.44 3.12; Cl3 -2.00 -1.69 3.10; Cl4 -0.94 1.48 2.38; I5 1.88 -1.62 2.54; Co(s) -1.24 1.23 0.04; Co(s) 1.90 -1.92 0.03"}}, "notes": ["SiCl3I* is taken as it lands from the gas, with no full bond from its Si to the slab. A form with one may be much lower, and may be the one in which it lands on another face.", "In RPBE the reactant lies above the free molecule at this structure, so that method's rates here mean little."], "run_times": ["a search for a fragment's poses with the learned potential PET-MAD (101 atoms): 795 s on 16 vCPUs (Intel Xeon).", "a search for a step's saddles with the learned potential PET-MAD, 2 runs (101 atoms): 876 to 1,660 s each on 16 vCPUs (AMD EPYC).", "rev-vdW-DF2 search for a saddle and its ends in our DFT code, with the learned potential PET-MAD choosing the steps, 3 runs (101 atoms): 498 to 886 s each on 16 vCPUs (AMD EPYC, Intel Xeon).", "rev-vdW-DF2 relaxation of a slab in our DFT code (96 atoms): 26 s on 16 vCPUs (AMD EPYC).", "rev-vdW-DF2 single point on a slab in our DFT code, with a search for lower electronic states, 3 runs (96 to 101 atoms): 18 to 1,050 s each on 16 vCPUs (AMD EPYC, Intel Xeon).", "r²SCAN+rVV10 single point on a slab in our DFT code, with a search for lower electronic states, 2 runs (96 to 101 atoms): 131 to 173 s each on 16 vCPUs (AMD EPYC).", "optB88-vdW single point on a slab in our DFT code, with a search for lower electronic states, 2 runs (96 to 101 atoms): 42 to 149 s each on 16 vCPUs (AMD EPYC, Intel Xeon).", "RPBE single point on a slab in our DFT code, with a search for lower electronic states, 2 runs (96 to 101 atoms): 36 to 55 s each on 16 vCPUs (AMD EPYC).", "searches for saddles and their ends with a learned potential, and not DFT (101 atoms): 28 s on one shared H100.", "rev-vdW-DF2 force constants of an adsorbate by finite differences in our DFT code (101 atoms): 453 s on 16 vCPUs (AMD EPYC)."]}